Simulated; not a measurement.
{"formula": "ScZrC", "space_group": "C2/m", "property": "Bader charges", "method": {"name": "r²SCAN, with Bader's analysis of the density", "program": "our DFT code", "known_error": "In our tests on over 100 crystals, our DFT code's and VASP's mean charges of an element differed by 0.01 e in the median, and by about 0.3 e at most, in perchlorates, where our DFT code's match a calculation with all the electrons."}, "notes": ["A Bader charge is not an oxidation state: in a salt it's usually smaller, and in an alloy it also counts how the atoms share the space.", "Our own script averages the atoms' charges, and gives any maximum of the density on a bond between two like atoms of a non-metal or metalloid to those atoms.", "Electrons between the atoms, as in an electride, count as an atom's unless the density has a maximum there."], "structure": {"cell": {"a": 11.074, "b": 3.329, "c": 5.769, "beta": 100.45}, "sites": [["Sc", "4i", 0.1158, 0, 0.3762], ["Zr", "4i", 0.3868, 0, 0.1304], ["C", "2a", 0, 0, 0], ["C", "2d", 0, 0.5, 0.5]], "relaxed_in": "r²SCAN", "starting_structure": "a calculated one from the Alexandria database"}, "values": {"mean_charges_e": {"Sc": 1.47, "Zr": 0.83, "C": -2.31}, "mean_basin_volumes_Å3": {"Sc": 12.7, "Zr": 22.7, "C": 16.9}}, "ground_state": {"method": "r²SCAN", "program": "our DFT code", "energy_above_hull_meV_per_atom": 50, "magnetic_order": "none"}, "repeats": [{"of": "Bader's analysis", "report": ["The program critic2 divided VASP's r²SCAN density of our DFT code's structure among the atoms by Bader's method.", "Bader charges, in e, as each element's mean: Sc +1.46, Zr +0.82 and C −2.28."]}], "run_times": {"this_property": ["Our DFT code, r²SCAN single point with Bader charges (6 atoms, 960 k-points): 30 s on 4 vCPUs (AMD EPYC)."]}}